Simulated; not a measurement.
{"formula": "K3Na3VCl8", "space_group": "R-3m", "property": "magnetocrystalline anisotropy and orbital moments", "method": {"name": "r²SCAN with spin–orbit coupling, in the projected form, by second variation", "program": "dft", "known_error": "On insulators with first-row d³ or high-spin d⁵ ions in our tests, it missed the measured anisotropy by up to 0.35 meV per magnetic atom. On eight of those in the DFT code, second variation missed by up to 0.13 meV, which was half of that crystal's measured value, and gave the wrong sign for one with a tiny anisotropy. r²SCAN has no unique form for spins that can tilt. On 60 random magnets with small cells, in the DFT code but with older PAW data and coarser k-meshes, the spin–orbit part in its multicollinear form, which we trust less, differed from the projected form's by a median of 21%, and had the other sign for 6. In the projected form, second variation came within 10% of self-consistent runs for 56 of the 58 of those that had both."}, "notes": ["These values belong to the calculated collinear order, which may well not be the real one, and another order would have others.", "The anisotropy is for 0 K, and includes the dipolar energy. We haven't tested the orbital moments against measurements.", "The remaining notes are on the crystal's structure and ground state.", "In our tests on five chlorides and bromides, the gap in r²SCAN with a U was up to 1.5 eV too narrow.", "r²SCAN+U+rVV10 can choose the wrong magnetic order, or give one to a crystal that really has none."], "caution": "Some of these results are doubtful; see the notes after them.", "structure": {"cell": {"a": 8.043, "c": 21.172}, "sites": [["K", "9d", 0.5, 0, 0.5], ["Na", "9e", 0.5, 0, 0], ["V", "3a", 0, 0, 0], ["Cl", "6c", 0, 0, 0.2602], ["Cl", "18h", 0.1514, 0.8486, 0.0669]], "relaxed_in": "r²SCAN+U+rVV10 (U = 1 eV on V)", "starting_structure": "a calculated one from the Alexandria database"}, "values": {"anisotropy_constant_MJ_per_m3": 0.0036, "anisotropy_energy_meV_per_magnetic_atom": 0.0088, "easy_axis": "c", "direction_is_clear_of_the_known_error": false, "spin_magnetisation_T": 0.09, "orbital_moments_μB": {"spins along c": {"V": -0.024}, "spins along a": {"V": -0.024}}}, "ground_state": {"method": "r²SCAN+U+rVV10", "program": "dft", "energy_above_hull_meV_per_atom": 38, "magnetic_order": "ferromagnetic", "kind_of_order_is_decided_in_this_method": false}, "notes_on_the_results": {"notes": ["Spin–orbit coupling is added to the collinear state by second variation. In r²SCAN the spin moments within atomic spheres are V 2.52 μB. This calculation leaves out the U, so its moments and gap differ from the ground state's. Without spin–orbit coupling, and on a rough k-mesh, the gap is about 2.7 eV.", "The easy axis comes out as c. Spins at right angles to it, along a, cost 0.0088 meV per magnetic atom more, so K = 0.0036 MJ/m³. K is less than semilocal functionals usually miss by in an insulator, so which direction is easier isn't settled.", "In meV per magnetic atom, the energy along a less that along c is made of +0.0093 from spin–orbit coupling in second variation and −0.0005 from the dipolar fields between the atoms (without a sample's shape). Half the change in each element's spin–orbit energy is K −0.0001, Na +0.0000, V +0.0090, Cl +0.0004. That splits what two elements cause together equally between them, and would add up to the first part if second order were exact.", "Orbital moments are means over a site's atoms, projected on orthogonalised (Löwdin) atomic orbitals, in second variation, and positive where parallel to the atom's spin.", "The anisotropy field 2|K|/M would be 0.102 T and the hardness 0.76, but no field, magnetic hardness or energy product is given as a value, since K's sign isn't settled.", "The dipolar part is summed over the spin density of the run without spin–orbit coupling. It leaves out each atom's field on itself, taking an atom to be all the points that lie nearest to it. With touching spheres as the atoms, it would be +0.0004 meV per magnetic atom, in place of −0.0005.", "In its projected form, r²SCAN sees the spin density only along the direction that is being tested, so a tilt of the spins away from that direction has no exchange field.", "The finest k-mesh has 216 points, with a smearing of 0.05 eV. The directions are compared by their free energies at that smearing. The PAW data and the cutoff, of 429 eV, are the defaults of the DFT code.", "The remaining notes are on the crystal's structure and ground state.", "The magnetic order is undecided, since the lowest states are too close to rank with confidence. The spins lie 8.0 Å or more apart and hardly couple, so they would be paramagnetic at all but the lowest temperatures.", "The gap depends on the order: in r²SCAN+U+rVV10 and on the same k-points, another state, with opposed spins and no net moment, has a gap that is 0.08 eV wider."]}, "run_times": {"this_property": ["r²SCAN single point (15 atoms, 3×3×3 k-mesh, spin-polarised): 7 s on 4 vCPUs (Intel Xeon).", "NumPy and SciPy, dipolar sum over the spin density: 9 s on 4 vCPUs (Intel Xeon).", "r²SCAN single point with force-theorem magnetic anisotropy, continued from the converged state (15 atoms, 3×3×3 k-mesh, 6×6×6 k-mesh for the non-self-consistent bands, spin-polarised): 48 s on 4 vCPUs (Intel Xeon).", "Together these used 4.3 vCPU-minutes."]}}